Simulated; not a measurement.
{"formula": "Na3Sc3TiS8", "space_group": "R-3m", "property": "electric field gradients and quadrupole couplings", "method": {"name": "r²SCAN", "program": "dft", "known_error": "In our tests on 74 crystals, 83 quadrupole couplings of various elements lay typically 10% from the measured ones, and within 25% four times in five, though small ones can be far off."}, "notes": ["The gradients are for atoms at rest. Vzz is the tensor's principal value of largest size. A coupling is the size of eQVzz/h, for the isotope's tabulated quadrupole moment Q (Stone, IAEA, INDC(NDS)-0833, 2021). A site's number counts its element's sites in the structure's order.", "The remaining notes are on the crystal's structure and ground state.", "The gap in r²SCAN is typically 20 to 30% too narrow, by our tests."], "structure": {"cell": {"a": 7.383, "c": 19.965}, "sites": [["Na", "9d", 0.5, 0, 0.5], ["Sc", "9e", 0.5, 0, 0], ["Ti", "3a", 0, 0, 0], ["S", "6c", 0, 0, 0.2609], ["S", "18h", 0.1597, 0.8403, 0.0696]], "relaxed_in": "r²SCAN", "starting_structure": "a calculated one from the Alexandria database"}, "values": {"sites": {"Na": {"Vzz_1e21_V_per_m2": -0.39, "asymmetry": 0.09, "Vzz_axis": "along c", "isotope": "23Na", "quadrupole_coupling_size_MHz": 0.979, "highest_NQR_line_MHz": 0.49}, "Sc": {"Vzz_1e21_V_per_m2": 0.44, "asymmetry": 0.52, "isotope": "45Sc", "quadrupole_coupling_size_MHz": 2.34, "highest_NQR_line_MHz": 0.488}, "Ti": {"Vzz_1e21_V_per_m2": -0.071, "asymmetry": 0.0, "isotope": "49Ti", "quadrupole_coupling_size_MHz": 0.423, "highest_NQR_line_MHz": 0.091}, "S1": {"Vzz_1e21_V_per_m2": 0.51, "asymmetry": 0.0, "isotope": "33S", "quadrupole_coupling_size_MHz": 0.854, "highest_NQR_line_MHz": 0.427}, "S2": {"Vzz_1e21_V_per_m2": 2.22, "asymmetry": 0.05, "isotope": "33S", "quadrupole_coupling_size_MHz": 3.73, "highest_NQR_line_MHz": 1.87}}}, "ground_state": {"method": "r²SCAN", "program": "dft", "energy_above_hull_meV_per_atom": 11, "magnetic_order": "none"}, "notes_on_the_results": {"notes": ["Among the atoms of Na, Vzz lies along 3 different directions."]}, "run_times": {"this_property": ["r²SCAN single point with electric field gradients (15 atoms, 5×5×5 k-mesh): 16 s on 4 vCPUs (Intel Xeon)."]}}